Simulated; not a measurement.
{"material": "amorphous Nb₅₅Ti₂₄Hf₂₁ oxide", "family": "optical oxide films and glasses", "design": {"base": "Nb", "second": "Hf", "second_percent": 21, "third": "Ti", "third_percent": 24, "fourth": null, "fourth_percent": 0}, "nominal_atomic_percent": {"Hf": 6.41, "Nb": 16.79, "O": 69.47, "Ti": 7.33}, "method": "The learned potential PET-MAD-S 1.6 cooled 6 melts of about 99 atoms (starting temperature 3200 to 3900 K) at 71 to 87 K/ps, with its pressure corrected to DFT's, to 45% of their starting temperature, and then to 300 K in a few ps. r²SCAN+rVV10 then relaxed each glass's atoms and volume at 0 K. Springs kept the hot anions from pairing. So fast a quench leaves more disorder than a real glass has, and the composition may really crystallise or unmix. VASP then calculated the cells in r²SCAN+rVV10 at one k-point, without spin. A cell counts as relaxed if no force is over 0.15 eV/Å. A learned potential proposes how the ions follow a strain or a field, and directions in which it slides are pinned. That can leave one cell's modulus a fifth too high. The moduli are Voigt's averages, an upper bound. Neighbours are counted within 1.32 times the cation's usual distance to its three nearest anions, and their means are over the cations. The mean bond length averages each kind of bond's median. The formation energy is from the elements' crystals and molecules, whose runs had their own cutoff and k-meshes, with no correction. The electrons' responses are plain r²SCAN's. The spectrum is of independent electrons on a finer mesh, with the empty bands raised by HSE06's shift. Tauc's line is fitted where α is 30,000 to 200,000 per cm, and no gap is given where it ends well below the cells' lowest transitions. The index is at 633 nm, from ε∞ in a finite field, with that spectrum's dispersion.", "check_against_measurements": {"summary": "Against measurements on dense films and bulk glasses of oxides and oxynitrides, this method's mean error, and its root-mean-square error in a change, were: density 1% low and 5% (45 cases); Young's modulus 18% low and 21% (29 cases); index 1% high and 3% (34 cases); dielectric constant κ 3% low and 37% (76 cases); Tauc gap 13% low and 23% (31 cases, and 1 with no value). Over amorphous materials of all sorts, they were 1% high and 2% for 50 bond lengths, and 1% high and 13% for 53 coordination numbers. No formation energy or thermal conductivity was compared.", "properties": {"density": {"bar": "met", "least_change_taken_as_resolved": "12%"}, "Young's modulus": {"bar": "missed, with an error in a change of 21% (23% among films), against a bar of 11% and 64% for predicting no change", "least_change_taken_as_resolved": "26%"}, "refractive index": {"bar": "missed, with an error in a change of 4.1% among films, against a bar of 3.5% and 19% for predicting no change", "least_change_taken_as_resolved": "7%"}, "dielectric constant κ": {"bar": "missed, with an error in a change of 37% (45% among films), against a bar of 15% and 90% for predicting no change", "least_change_taken_as_resolved": "57%"}, "Tauc gap": {"bar": "missed, with an error in a change of 23%, against a bar of 9% and 39% for predicting no change", "least_change_taken_as_resolved": "26%"}, "mean bond length": {"bar": "missed, with an error in a change of 2.7% among films, against a bar of 2% and 22% for predicting no change", "least_change_taken_as_resolved": "4%"}, "mean coordination number": {"bar": "missed, with an error in a change of 13% (15% among films), against a bar of 10% and 69% for predicting no change", "least_change_taken_as_resolved": "17%"}}}, "density_g_per_cm3": {"mean": 5.392, "standard_error": 0.105, "cells": 6}, "youngs_modulus_gpa": {"mean": 97.56, "standard_error": 9.126, "cells": 6}, "refractive_index": {"mean": 2.26, "standard_error": 0.016, "cells": 4}, "static_dielectric_constant": {"mean": 25.407, "standard_error": 0.74, "cells": 4}, "tauc_gap_ev": {"mean": 4.162, "standard_error": 0.046, "cells": 4}, "mean_coordination": {"mean": 5.89, "standard_error": 0.07, "cells": 6}, "mean_bond_length_angstrom": {"mean": 1.999, "standard_error": 0.008, "cells": 6}, "formation_energy_ev_per_atom": {"mean": -3.119, "standard_error": 0.01, "cells": 6}, "reuss_lower_bound_on_youngs_modulus_gpa": 81.231, "neighbours": {"Hf": {"O": {"number": 6.579, "median_distance_angstrom": 2.11}}, "Nb": {"O": {"number": 5.8, "median_distance_angstrom": 1.982}}, "O": {"Hf": {"number": 0.604, "median_distance_angstrom": 2.11}, "Nb": {"number": 1.401, "median_distance_angstrom": 1.982}, "Ti": {"number": 0.585, "median_distance_angstrom": 1.927}}, "Ti": {"O": {"number": 5.5, "median_distance_angstrom": 1.927}}}, "spectrum": {"note": "Near and below the gap it includes the defect states that so fast a quench leaves.", "photon_energy_ev": [3.2, 3.7, 4.2, 4.7, 5.2, 5.7, 6.2, 6.7, 7.2], "epsilon_2": [0.0, 0.0, 0.063, 1.082, 3.468, 5.334, 6.014, 5.959, 5.594]}, "notes_on_the_results": {"remarks": ["HSE06's highest filled and lowest empty levels at Γ, which may be a defect's, lie 4.13, 4.14, 4.24, 4.11 eV apart in the cells. It puts the six levels on each side of the gap 1.13 eV further apart, on average, than r²SCAN does.", "Tauc's line is fitted to the cells' mean r²SCAN spectrum of independent electrons, raised by that much, where α is 30,000 to 200,000 cm⁻¹. α first reaches 10,000 cm⁻¹ at 4.30 eV and 100,000 cm⁻¹ at 4.75 eV.", "The cells' own indices are 2.288, 2.214, 2.257, 2.280, and those cells' mean density is 5.459 g/cm³."]}, "run_times": ["melt and quench on the learned potential PET-MAD-S 1.6 (with VASP's single points, to correct its pressure), 6 runs (98 to 102 atoms): 9,614 to 14,317 s each on 4 vCPUs (AMD EPYC).", "r²SCAN+rVV10 relaxation in VASP, 6 runs (98 to 102 atoms): 704 to 7,485 s each on 16 vCPUs (AMD EPYC).", "r²SCAN response to a field in VASP, 4 runs (98 to 102 atoms): 1,943 to 2,990 s each on 16 vCPUs (AMD EPYC).", "r²SCAN+rVV10 force constants in VASP, 4 runs (98 to 102 atoms): 644 to 1,287 s each on 16 vCPUs (AMD EPYC, Intel Xeon).", "r²SCAN+rVV10 elastic constants in VASP, 6 runs (98 to 102 atoms): 925 to 5,746 s each on 16 vCPUs (AMD EPYC, Intel Xeon).", "HSE06 levels in VASP, 4 runs (98 to 102 atoms): 232 to 409 s each on 16 vCPUs (AMD EPYC, Intel Xeon).", "r²SCAN optical spectrum in VASP, 4 runs (98 to 102 atoms): 579 to 1,600 s each on 16 vCPUs (AMD EPYC, Intel Xeon)."]}